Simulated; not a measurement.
{"formula": "RbDy2CuSe4", "space_group": "Cmcm", "property": "effective masses", "method": {"name": "r²SCAN+rVV10 without spin–orbit coupling or phonons, as the bare bands' conductivity masses, averaged over each edge's carriers at 300 K", "program": "Our DFT code and BoltzTraP2 26.3.1", "known_error": "We have no test with 4f electrons in the core, and in our tests against HSE06 with spin–orbit coupling, r²SCAN's mean masses were 8% off for the electrons of 12 semiconductors and 13% off for the holes of nine, which were mostly too light."}, "notes": ["A carrier's mass is the harmonic mean over directions.", "The distance to the next band is the least at one k-point, among the states within 0.1 eV of the edge.", "Real 4f levels, which are left out, can lie within the gap, and then take the place of a band edge.", "Coordinates of k are in the reciprocal axes of the conventional cell.", "The remaining notes are on the crystal's structure and ground state.", "Dy is calculated as trivalent, with its 4f electrons held in the core, so their moment and levels are left out. Its PAW file is pslibrary's, regenerated with an added f projector that was set by agreement with VASP.", "r²SCAN+rVV10 puts Cu's and Ag's filled d levels too high, so such a compound's gap is typically 0.6 to 1.1 eV too narrow, and can close."], "values": {"electron_mass_mₑ": 0.59, "electron_masses_by_direction_mₑ": {"along a": 0.28, "along b": 1.0, "along c": 2.2}, "electron_density_of_states_mass_mₑ": 0.86, "effective_density_of_conduction_states_at_300_K_per_cm3": 2e+19, "conduction_bottom_at": "zone-boundary point k = (0, 1, 0)", "distance_to_the_next_conduction_band_eV": 0.0, "hole_mass_mₑ": 0.71, "hole_masses_by_direction_mₑ": {"along a": 0.34, "along c": 1.2, "along b": 2.2}, "hole_density_of_states_mass_mₑ": 0.85, "effective_density_of_valence_states_at_300_K_per_cm3": 2e+19, "valence_top_at": "Γ", "distance_to_the_next_valence_band_eV": 0.07}, "structure": {"cell": {"a": 4.098, "b": 14.102, "c": 14.247}, "sites": [["Rb", "4c", 0, 0.1102, 0.25], ["Dy", "8f", 0, 0.3657, 0.0635], ["Cu", "4c", 0, 0.837, 0.25], ["Se", "4a", 0, 0, 0], ["Se", "4c", 0, 0.4302, 0.25], ["Se", "8f", 0, 0.2632, 0.6102]], "relaxed_in": "r²SCAN+rVV10", "starting_structure": "a measured one from the Crystallography Open Database"}, "ground_state": {"method": "r²SCAN+rVV10", "program": "our DFT code", "energy_above_hull_meV_per_atom": 0, "magnetic_order_without_4f_moments": "none"}, "run_times": {"this_property": ["Our DFT code, r²SCAN+rVV10 single point with band energies, 6 runs (16 atoms, 24 k-points): from 11 s (bands at 40 k-points) to 31 s (bands at 320 k-points) on 16 vCPUs (AMD EPYC), summing to 2.2 min.", "BoltzTraP2, band interpolation and Boltzmann transport (16 atoms, 6 bands, 477 irreducible k-points): 23 s on 4 vCPUs (AMD EPYC).", "Together these used 37 vCPU-minutes."]}}